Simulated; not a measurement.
{"formula": "SrCmIO6", "space_group": "P-31c", "property": "band gap", "method": {"name": "HSE06, without phonons or spin–orbit coupling, but for the values that name the coupling", "program": "dft", "known_error": "We have no test on such magnets, and in our tests on four magnetic dioxides of actinides HSE06 missed the measured gap by 0.3 eV on average."}, "notes": ["Whether the gap is direct is judged in the zone of the magnetic cell, which is twice as large as the crystal's primitive cell and folds its bands.", "That is with the moments along c, and is only an estimate, since a magnet's band edges may be other states in the two methods.", "The remaining notes are on the crystal's structure and ground state.", "Nearly all the compounds of Cm from which the hull is built are copies of like elements' compounds, so a missing competing phase is likelier than usual.", "r²SCAN can choose the wrong magnetic order, or give one to a crystal that really has none."], "caution": "The crystal's structure or ground state is in some doubt; see the notes after the results.", "values": {"band_gap_eV": 3.63, "gap_type": "indirect", "least_direct_gap_eV": 3.75, "band_gap_with_spin_orbit_eV": 3.24}, "structure": {"cell": {"a": 5.764, "c": 9.795}, "sites": [["Sr", "2b", 0, 0, 0], ["Cm", "2c", "1/3", "2/3", 0.25], ["I", "2d", "2/3", "1/3", 0.25], ["O", "12i", 0.0598, 0.4001, 0.641]], "relaxed_in": "r²SCAN", "starting_structure": "a guess, made by putting other elements into another crystal's structure, with its cell estimated from like compounds, by learned potentials and a fit to DFT's volumes"}, "ground_state": {"method": "r²SCAN", "program": "dft", "energy_above_hull_meV_per_atom": 27, "band_gap_eV": 2.2, "band_gap_with_spin_orbit_eV": 1.81, "magnetic_order": "antiferromagnetic"}, "notes_on_the_results": {"notes": ["The gap with spin–orbit coupling is HSE06's, less the 0.39 eV that the coupling takes from the gap in r²SCAN on this structure.", "The remaining notes are on the crystal's structure and ground state.", "The ground state's band edges weren't searched for again with spin–orbit coupling, so its gap with that may be too wide."]}, "run_times": {"this_property": ["HSE06 single point with band energies (36 atoms, 16 k-points, bands at 4 k-points, spin-polarised): 6.5 min on 32 vCPUs (Intel Xeon)."]}}